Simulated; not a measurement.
{"material": "V₃Si on InAlAs₂(001)", "family": "semiconductors under one contact", "design": {"semiconductor": "InAlAs2", "face": "(001)", "contact": "V3Si"}, "name": "V₃Si on InAlAs₂(001)", "semiconductor": "InAlAs2", "semiconductor_face": "(001)", "contact": "V3Si", "contact_structure": "A15", "contact_space_group": "Pm-3n", "spin": "none, so any magnetic order is left out", "terminating_element": null, "segregated_element": null, "method": "Periodic cells of alternating semiconductor and contact, each with two interfaces and its own orientation of the contact, which takes the strain. The learned potential PET-MAD chose each cell's endings and arrangement. Our DFT code then relaxed all but the semiconductor's middle in r²SCAN (PAW, 480 eV). A barrier joins r²SCAN's Fermi level to the bulk's HSE06 band edges through the electrostatic potential in that middle, with spin–orbit coupling in the valence edge. It and the interface energy are means of the cell's two interfaces. The interface energy is against the bulk semiconductor and the strained contact, whose strain energy is the learned potential's, at the chemical potentials given, which are in the middle of any range that is left free, and against the pure element for any added atoms. That with no reservoir has each cell at the potentials that favour it least, of those that the two crystals allow with the difference between the two mixed elements held as given. A relaxation has settled once its forces are under 0.12 eV/Å and the next step promises under 0.03 eV, or once they are under 0.35 eV/Å and two steps have gained under 0.03 eV.", "check_against_measurements": {"summary": "The calculated electron barriers were compared with 84 published values, for cleanly laid metals and a few silicides on 16 semiconductors, and their difference between two semiconductors under one contact was 0.42 eV off (root mean square), or 0.38 eV without two partly finished cases. Diamond, SiC, GaN and ZnO were then set aside, as their barriers had been 0.6 to 1.2 eV off in separate checks of changing the contact, and on the other eleven it was 0.30 eV off, against 0.58 eV for predicting none, with barriers that were 0.16 eV too low on average, and nearly 0.4 eV on ZnS, ZnTe and CdTe. The difference between two contacts on one III–V crystal was worse than predicting none, and so was that between two nitrides or other such compounds on Si or Ge. On Ge, counting a later comparison, six of the seven contacts that were calculated under 0.35 eV measure 0.49 to 0.60. The ordered alloys, InAs, GaSb, AlSb, AlP, BP, BAs, BeTe, CdSe, the polar faces of CdS, compound contacts on any of these but Si and Ge, hole barriers, interface energies and the effect of changing the face are unchecked.", "properties": {"electron barrier": {"bar": "missed, with an error in a change of 0.42 eV, against a bar of 0.40 and 1.50 for predicting no change, once two partly finished cases are counted", "least_change_taken_as_resolved": "0.45 eV"}}, "failed": {"a barrier's change between two contacts on one III–V crystal": "an error in a change of 0.22 eV, against a bar of 0.40 and 0.17 for predicting no change", "a barrier's change between two nitrides or other such compounds on Si or Ge": "an error in a change of 0.36 eV, against a bar of 0.40 and 0.26 for predicting no change"}}, "notes": ["with one cell, the barrier is that of the arrangement found, and another search could give a different one", "arsenic's chemical potential is against its layers as r²SCAN relaxed them, which lie much further apart than in grey arsenic", "every interface is clean and at 0 K; the search lets the outer 3 to 4 Å of each crystal mix, which for a reactive metal can take up most or all of the contact, as that may be only 11 Å thick", "the search is short and can miss the lowest arrangement, and the barriers have no image lowering or band bending", "the k-mesh is shifted to leave out the zone's centre, so states at a band's very edge aren't sampled; a negative barrier means that the Fermi level lies in the band, and its size is rough", "VASP supplied the band edges' small steps from the k-mesh to the true extrema, and the spin–orbit shift", "the two mixed elements' chemical potentials differ as the energies of formation of InAs and AlAs do, or as nearly as the contact allows", "InAlAs₂ is an ordered crystal, which stands for the alloy with equal parts"], "caution": "Some of these results are doubtful; see the notes after them.", "electron_barrier_eV": 0.68, "hole_barrier_eV": 0.68, "hse06_band_gap_eV": 1.36, "interface_energy_J_per_m2": 1.21, "interface_energy_with_no_reservoir_J_per_m2": 1.61, "values_are": "means over the cells", "cells_without_a_result": 0, "barrier_standard_error_eV": 0.14, "barrier_standard_error_is": "from the 0.14 eV by which such a contact's cells usually scatter", "chemical_potentials_against_the_elements_eV": {"In": -0.37, "Al": -0.85, "As": -0.37, "V": -0.34, "Si": -1.01}, "cells": [{"contact_face": "(100)", "contact_strains_percent": [-0.7, -0.7], "area_angstrom2": 86.3, "formula": "Al20As47In20Si20V65", "electron_barrier_eV": 0.68, "hole_barrier_eV": 0.68, "interface_energy_J_per_m2": 1.21, "rough_electron_barriers_at_the_semiconductors_upper_and_lower_faces_from_the_field_in_its_middle_eV": [0.76, 0.6], "k_mesh": [4, 4, 1], "largest_force_eV_per_angstrom": 0.055, "relaxation_settled": true, "thickest_mixed_layer_angstrom": 0.3, "contact_atoms": 85, "contact_atoms_over_3.6_angstrom_from_the_semiconductors": 53, "structure_from_the_learned_potential": {"lattice_angstrom": [[4.156, 8.311, 0.0], [-8.311, 4.156, 0.0], [0.637, 2.079, 37.766]], "species": ["V", "V", "V", "V", "V", "V", "V", "Si", "Si", "V", "Si", "Si", "V", "V", "V", "V", "V", "V", "V", "V", "As", "As", "As", "As", "As", "As", "In", "In", "In", "In", "In", "As", "As", "As", "As", "As", "Al", "Al", "Al", "Al", "Al", "As", "As", "As", "As", "As", "In", "In", "In", "In", "In", "As", "As", "As", "As", "As", "Al", "Al", "Al", "Al", "Al", "As", "As", "As", "As", "As", "In", "In", "In", "In", "In", "As", "As", "As", "As", "As", "Al", "Al", "Al", "Al", "Al", "As", "As", "As", "As", "As", "In", "In", "In", "In", "In", "As", "As", "As", "As", "As", "Al", "Al", "Al", "Al", "V", "As", "Al", "As", "As", "As", "As", "As", "V", "V", "V", "V", "V", "Si", "V", "Si", "V", "V", "V", "V", "V", "V", "Si", "Si", "V", "V", "V", "V", "V", "V", "V", "V", "V", "V", "V", "V", "Si", "Si", "Si", "Si", "V", "V", "V", "V", "V", "V", "V", "V", "V", "V", "V", "V", "Si", "Si", "Si", "Si", "V", "V", "V", "V", "V", "V", "V", "V", "V", "V", "V", "V", "Si", "Si", "Si", "Si"], "cartesian_positions_angstrom": [[-0.774, 0.503, -15.381], [-2.861, 6.719, -15.356], [-4.952, 2.577, -15.355], [1.304, 4.651, -15.36], [-0.789, 3.152, -14.508], [-4.934, 10.307, -14.456], [-2.825, 4.156, -14.406], [-2.825, 1.613, -14.431], [-7.056, 3.543, -14.412], [-2.907, 9.293, -14.368], [-0.753, 5.735, -14.322], [-4.96, 7.704, -14.306], [1.298, 7.277, -14.299], [-7.029, 6.193, -14.317], [-0.8, 8.302, -14.247], [-4.947, 5.119, -14.178], [-2.848, 6.633, -13.03], [1.347, 4.678, -13.052], [-0.752, 0.576, -13.01], [-5.018, 2.566, -12.94], [0.868, 8.952, -12.283], [2.688, 6.648, -12.196], [-0.126, 2.891, -12.213], [-6.614, 4.608, -12.111], [-2.213, 8.784, -12.086], [-3.439, 4.368, -12.057], [-2.133, 6.318, -10.331], [-2.121, 2.338, -10.315], [-6.262, 6.594, -10.143], [-2.018, 10.744, -10.202], [2.089, 5.342, -9.987], [-0.039, 6.194, -8.686], [-4.123, 10.388, -8.631], [-4.127, 6.252, -8.587], [-4.123, 2.122, -8.584], [-0.064, 2.068, -8.584], [-4.15, 4.187, -7.224], [-4.085, 8.321, -7.237], [-0.03, -0.002, -7.26], [-0.041, 4.146, -7.242], [0.02, 8.29, -7.3], [-6.251, 4.155, -5.916], [-6.222, 8.326, -5.935], [2.064, 8.301, -5.913], [-2.089, 4.16, -5.878], [-2.024, 8.307, -5.901], [-2.078, 10.389, -4.298], [-6.233, 6.233, -4.298], [2.078, 6.233, -4.298], [-2.078, 2.078, -4.298], [-2.078, 6.233, -4.298], [-4.156, 2.078, -2.695], [-4.156, 6.233, -2.695], [-4.156, 10.389, -2.695], [0.0, 2.078, -2.695], [0.0, 6.233, -2.695], [-4.156, 4.156, -1.348], [-4.156, 8.311, -1.348], [0.0, 0.0, -1.348], [0.0, 4.156, -1.348], [0.0, 8.311, -1.348], [-6.233, 4.156, 0.0], [-6.233, 8.311, 0.0], [2.078, 8.311, 0.0], [-2.078, 4.156, 0.0], [-2.078, 8.311, 0.0], [-2.078, 10.389, 1.603], [-6.233, 6.233, 1.603], [2.078, 6.233, 1.603], [-2.078, 2.078, 1.603], [-2.078, 6.233, 1.603], [-4.156, 2.078, 3.206], [-4.156, 6.233, 3.206], [-4.156, 10.389, 3.206], [0.0, 2.078, 3.206], [0.0, 6.233, 3.206], [-4.156, 4.156, 4.554], [-4.156, 8.311, 4.554], [0.0, 0.0, 4.554], [0.0, 4.156, 4.554], [0.0, 8.311, 4.554], [-6.254, 4.005, 5.926], [-6.239, 8.429, 5.919], [2.092, 8.281, 5.92], [-2.069, 4.114, 5.866], [-2.074, 8.399, 5.892], [-6.439, 6.218, 7.265], [-2.068, 6.259, 7.341], [-1.956, 2.056, 7.498], [2.06, 6.313, 7.7], [-1.989, 10.298, 7.766], [-4.272, 6.064, 8.707], [-0.19, 6.609, 9.148], [0.068, 1.978, 9.153], [0.273, 10.267, 9.26], [-4.153, 10.175, 9.419], [-0.173, 4.271, 9.811], [-3.986, 4.189, 10.233], [-4.66, 7.906, 10.225], [0.383, 9.025, 11.599], [-0.582, 6.646, 11.702], [1.247, 4.858, 11.748], [-3.85, 11.017, 11.779], [-3.042, 6.922, 11.798], [-1.162, 0.661, 11.85], [-5.472, 2.829, 11.892], [-1.796, 4.341, 11.912], [-5.911, 6.495, 12.028], [-0.039, 2.667, 12.749], [1.861, 6.93, 12.767], [-2.081, 8.899, 12.775], [-4.22, 4.755, 12.806], [-0.146, 5.153, 13.989], [-0.157, 7.771, 14.012], [-2.193, 6.165, 14.052], [-4.317, 9.826, 14.039], [1.953, 4.101, 14.07], [-0.176, 10.387, 14.089], [-4.295, 7.248, 14.082], [3.995, 8.298, 14.132], [1.904, 9.34, 14.141], [-2.282, 11.422, 14.19], [-2.262, 3.548, 14.223], [-6.4, 5.631, 14.248], [-0.149, 2.571, 15.137], [-2.217, 8.811, 15.131], [1.919, 6.741, 15.134], [-4.297, 4.653, 15.186], [-5.851, 6.739, 16.437], [-1.7, 4.65, 16.427], [-3.805, 10.861, 16.396], [0.356, 8.791, 16.385], [-4.815, 8.816, 16.401], [-0.656, 6.737, 16.367], [-6.914, 4.637, 16.49], [-2.76, 2.561, 16.48], [0.889, 4.651, 16.37], [-3.255, 6.729, 16.388], [2.961, 8.806, 16.431], [-1.19, 10.88, 16.436], [-0.143, 2.584, 17.574], [-4.298, 4.661, 17.592], [1.926, 6.717, 17.561], [-2.233, 8.8, 17.569], [1.929, 4.138, 18.741], [-2.229, 6.22, 18.748], [4.002, 8.281, 18.762], [-0.159, 10.365, 18.775], [-0.139, 5.175, 18.732], [-4.288, 7.246, 18.762], [1.928, 9.322, 18.763], [-2.225, 11.395, 18.774], [-6.379, 5.699, 18.772], [-2.228, 3.611, 18.766], [-4.308, 9.84, 18.762], [-0.149, 7.771, 18.744], [-0.151, 2.572, 19.94], [-4.305, 4.65, 19.964], [1.929, 6.735, 19.945], [-2.225, 8.806, 19.962], [-5.862, 6.718, 21.121], [-1.702, 4.672, 21.038], [-3.797, 10.856, 21.11], [0.365, 8.809, 21.114], [-4.818, 8.805, 21.126], [-0.663, 6.761, 21.086], [-6.905, 4.633, 21.056], [-2.75, 2.59, 21.128], [0.91, 4.643, 21.066], [-3.282, 6.734, 21.122], [2.954, 8.819, 21.095], [-1.181, 10.882, 21.132]]}, "structure_relaxed_in_r2scan": {"lattice_angstrom": [[4.156, 8.311, 0.0], [-8.311, 4.156, 0.0], [0.634, 2.09, 37.778]], "species": ["V", "V", "V", "V", "V", "V", "V", "Si", "Si", "V", "Si", "Si", "V", "V", "V", "V", "V", "V", "V", "V", "As", "As", "As", "As", "As", "As", "In", "In", "In", "In", "In", "As", "As", "As", "As", "As", "Al", "Al", "Al", "Al", "Al", "As", "As", "As", "As", "As", "In", "In", "In", "In", "In", "As", "As", "As", "As", "As", "Al", "Al", "Al", "Al", "Al", "As", "As", "As", "As", "As", "In", "In", "In", "In", "In", "As", "As", "As", "As", "As", "Al", "Al", "Al", "Al", "Al", "As", "As", "As", "As", "As", "In", "In", "In", "In", "In", "As", "As", "As", "As", "As", "Al", "Al", "Al", "Al", "V", "As", "Al", "As", "As", "As", "As", "As", "V", "V", "V", "V", "V", "Si", "V", "Si", "V", "V", "V", "V", "V", "V", "Si", "Si", "V", "V", "V", "V", "V", "V", "V", "V", "V", "V", "V", "V", "Si", "Si", "Si", "Si", "V", "V", "V", "V", "V", "V", "V", "V", "V", "V", "V", "V", "Si", "Si", "Si", "Si", "V", "V", "V", "V", "V", "V", "V", "V", "V", "V", "V", "V", "Si", "Si", "Si", "Si"], "cartesian_positions_angstrom": [[-0.781, 0.492, -15.369], [-2.853, 6.689, -15.357], [-4.956, 2.558, -15.33], [1.307, 4.627, -15.354], [-0.792, 3.112, -14.5], [-4.926, 10.288, -14.442], [-2.84, 4.129, -14.385], [-2.833, 1.588, -14.372], [-7.067, 3.528, -14.382], [-2.901, 9.285, -14.382], [-0.738, 5.706, -14.3], [-4.947, 7.684, -14.304], [1.299, 7.261, -14.287], [-7.028, 6.195, -14.312], [-0.805, 8.284, -14.243], [-4.951, 5.102, -14.214], [-2.817, 6.595, -12.998], [1.407, 4.635, -12.969], [-0.756, 0.575, -12.994], [-5.002, 2.534, -12.948], [0.839, 8.844, -12.254], [2.706, 6.628, -12.19], [-0.179, 2.921, -12.193], [-6.585, 4.619, -12.103], [-2.248, 8.778, -12.091], [-3.44, 4.386, -12.02], [-2.102, 6.337, -10.322], [-2.115, 2.349, -10.298], [-6.25, 6.628, -10.215], [-2.07, 10.716, -10.22], [2.075, 5.379, -9.98], [-0.045, 6.203, -8.652], [-4.132, 10.387, -8.606], [-4.133, 6.26, -8.604], [-4.152, 2.123, -8.608], [-0.044, 2.074, -8.595], [-4.164, 4.191, -7.241], [-4.092, 8.31, -7.228], [-0.033, 0.012, -7.257], [-0.053, 4.137, -7.235], [0.014, 8.307, -7.295], [-6.254, 4.156, -5.912], [-6.23, 8.325, -5.926], [2.061, 8.308, -5.908], [-2.106, 4.159, -5.877], [-2.029, 8.308, -5.894], [-2.078, 10.389, -4.298], [-6.233, 6.233, -4.298], [2.078, 6.233, -4.298], [-2.078, 2.078, -4.298], [-2.078, 6.233, -4.298], [-4.156, 2.078, -2.695], [-4.156, 6.233, -2.695], [-4.156, 10.389, -2.695], [0.0, 2.078, -2.695], [0.0, 6.233, -2.695], [-4.156, 4.156, -1.348], [-4.156, 8.311, -1.348], [0.0, 0.0, -1.348], [0.0, 4.156, -1.348], [0.0, 8.311, -1.348], [-6.233, 4.156, 0.0], [-6.233, 8.311, 0.0], [2.078, 8.311, 0.0], [-2.078, 4.156, 0.0], [-2.078, 8.311, 0.0], [-2.078, 10.389, 1.603], [-6.233, 6.233, 1.603], [2.078, 6.233, 1.603], [-2.078, 2.078, 1.603], [-2.078, 6.233, 1.603], [-4.156, 2.078, 3.206], [-4.156, 6.233, 3.206], [-4.156, 10.389, 3.206], [0.0, 2.078, 3.206], [0.0, 6.233, 3.206], [-4.156, 4.156, 4.554], [-4.156, 8.311, 4.554], [0.0, 0.0, 4.554], [0.0, 4.156, 4.554], [0.0, 8.311, 4.554], [-6.251, 4.016, 5.92], [-6.234, 8.44, 5.899], [2.092, 8.288, 5.912], [-2.07, 4.132, 5.857], [-2.076, 8.402, 5.892], [-6.423, 6.238, 7.255], [-2.082, 6.263, 7.355], [-1.945, 2.073, 7.475], [2.066, 6.311, 7.671], [-1.989, 10.316, 7.741], [-4.279, 6.097, 8.733], [-0.159, 6.615, 9.109], [0.073, 2.016, 9.119], [0.258, 10.314, 9.212], [-4.151, 10.19, 9.366], [-0.156, 4.293, 9.824], [-4.018, 4.211, 10.245], [-4.668, 7.956, 10.259], [0.362, 8.998, 11.491], [-0.574, 6.632, 11.695], [1.297, 4.865, 11.733], [-3.887, 11.013, 11.747], [-3.046, 6.903, 11.809], [-1.192, 0.676, 11.848], [-5.514, 2.809, 11.907], [-1.779, 4.342, 11.902], [-5.937, 6.456, 11.998], [-0.05, 2.648, 12.754], [1.82, 6.942, 12.744], [-2.024, 8.846, 12.758], [-4.23, 4.729, 12.807], [-0.14, 5.148, 14.016], [-0.155, 7.759, 14.037], [-2.184, 6.153, 14.065], [-4.307, 9.837, 14.062], [1.941, 4.091, 14.077], [-0.201, 10.372, 14.117], [-4.295, 7.226, 14.09], [3.996, 8.327, 14.148], [1.902, 9.316, 14.165], [-2.253, 11.445, 14.212], [-2.273, 3.533, 14.226], [-6.39, 5.639, 14.255], [-0.152, 2.551, 15.157], [-2.206, 8.806, 15.146], [1.914, 6.74, 15.151], [-4.306, 4.642, 15.201], [-5.856, 6.732, 16.434], [-1.704, 4.632, 16.419], [-3.808, 10.854, 16.39], [0.358, 8.779, 16.387], [-4.813, 8.81, 16.393], [-0.652, 6.732, 16.364], [-6.905, 4.652, 16.483], [-2.754, 2.572, 16.472], [0.898, 4.65, 16.385], [-3.253, 6.723, 16.414], [2.961, 8.799, 16.466], [-1.189, 10.885, 16.48], [-0.146, 2.588, 17.604], [-4.296, 4.659, 17.632], [1.931, 6.715, 17.597], [-2.228, 8.801, 17.599], [1.926, 4.134, 18.766], [-2.227, 6.205, 18.768], [4.001, 8.28, 18.782], [-0.156, 10.361, 18.803], [-0.149, 5.163, 18.747], [-4.295, 7.236, 18.786], [1.931, 9.324, 18.794], [-2.234, 11.397, 18.796], [-6.386, 5.691, 18.801], [-2.231, 3.605, 18.799], [-4.304, 9.834, 18.782], [-0.142, 7.765, 18.757], [-0.162, 2.564, 19.954], [-4.315, 4.63, 19.968], [1.932, 6.721, 19.95], [-2.225, 8.784, 19.954], [-5.869, 6.709, 21.166], [-1.713, 4.65, 21.099], [-3.802, 10.844, 21.15], [0.366, 8.789, 21.155], [-4.82, 8.798, 21.16], [-0.662, 6.774, 21.125], [-6.902, 4.638, 21.113], [-2.747, 2.58, 21.177], [0.903, 4.639, 21.072], [-3.281, 6.72, 21.138], [2.959, 8.802, 21.112], [-1.188, 10.863, 21.139]]}}], "notes_on_the_results": {"notes": ["in cell 1 the two interfaces together are rich in the semiconductor's anions, as the search could choose among a face's endings and add atoms; a real contact with fewer to draw on could have another barrier", "the search could add or remove atoms at the chemical potentials given, as if from a reservoir, and the interface energy includes what that gained; had the two crystals been their only source, with pure elements left over or the alloy's proportions shifted, the same cells would give 1.61 J/m², or less if those elements reacted in turn", "along (001) this ordered alloy is a stack of pure planes, and the search tried only three of each face's four endings, so which parent compound's layer meets the contact, and a surplus of up to a plane, may come from that limit or from only a slight preference"]}, "run_times": ["structure search with the learned potential PET-MAD (172 atoms): 1,225 s on 16 vCPUs (AMD EPYC).", "r²SCAN relaxation in our DFT code (172 atoms): 324 s on 16 vCPUs (AMD EPYC).", "r²SCAN single point in our DFT code (172 atoms): 633 s on 60 vCPUs (Intel Xeon)."]}